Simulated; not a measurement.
{"material": "amorphous Si₁₅Te₅₀S₃₅", "nominal_atomic_percent": {"S": 35.0, "Si": 15.0, "Te": 50.0}, "how_its_cells_were_made": "A learned potential (a NEP) cooled 6 melts of about 100 atoms (starting temperature 1200 K) at 0.7 K/ps, under 0.3 GPa, and another, PET-MAD, annealed them. VASP, in r²SCAN+rVV10 without spin, then relaxed each glass's atoms and volume at 0 K. The melts were cooled under a load, which was chosen to bring six trial glasses near their measured densities. So fast a quench leaves more disorder than a real glass has, and the composition may really crystallise or unmix.", "caution": "Some of these results are doubtful; see the notes after them.", "cell": "Number 4 of 5. One cell's values scatter about the glass's.", "atoms_in_the_cell": {"S": 35, "Si": 15, "Te": 50}, "structure": {"method": "A learned potential's quench, last relaxed in r²SCAN+rVV10 by our DFT code.", "cubic_cell_side_angstrom": 14.652, "positions_angstrom": {"S": [[0.16, 11.1, 11.77], [5.61, 11.01, 1.91], [4.04, 10.03, 4.99], [11.67, 12.27, 10.86], [1.35, 11.69, 3.31], [10.2, 2.47, 6.51], [5.9, 8.73, 10.39], [8.37, 7.28, 6.22], [14.39, 7.75, 10.53], [14.1, 6.29, 13.76], [1.79, 0.12, 4.87], [8.66, 7.1, 12.6], [2.87, 8.64, 12.4], [14.31, 4.2, 10.76], [13.7, 12.75, 5.79], [6.14, 7.97, 2.88], [11.89, 7.31, 1.26], [11.97, 7.66, 6.6], [10.67, 5.65, 4.36], [0.16, 5.82, 7.54], [1.96, 11.81, 6.81], [8.69, 9.33, 0.74], [14.37, 9.67, 0.14], [2.74, 8.83, 2.26], [2.48, 6.13, 10.05], [7.46, 11.8, 9.22], [2.62, 9.62, 9.33], [0.83, 8.72, 5.34], [4.81, 11.57, 11.49], [13.59, 10.51, 8.49], [0.08, 13.45, 9.25], [10.19, 9.08, 3.85], [5.82, 8.64, 14.02], [8.19, 10.65, 12.33], [11.91, 9.0, 12.74]], "Si": [[7.9, 8.82, 13.43], [14.64, 12.11, 7.6], [2.1, 9.83, 4.04], [10.28, 7.56, 5.24], [6.64, 9.26, 1.24], [6.66, 10.69, 10.82], [4.04, 9.67, 10.93], [1.85, 8.08, 10.61], [0.42, 5.88, 9.67], [13.05, 8.08, 14.28], [1.1, 12.83, 5.11], [13.24, 5.64, 0.98], [13.58, 11.87, 10.19], [4.63, 9.47, 3.03], [13.29, 10.59, 13.18]], "Te": [[1.03, 2.23, 1.81], [3.56, 6.0, 5.05], [10.66, 0.31, 5.6], [4.55, 1.13, 0.7], [11.61, 2.47, 2.8], [11.08, 13.53, 8.03], [14.12, 1.17, 3.81], [3.91, 3.28, 12.13], [6.79, 1.56, 13.1], [2.31, 3.76, 6.01], [13.82, 8.08, 3.69], [4.84, 13.76, 5.84], [9.48, 12.77, 2.32], [3.37, 13.38, 14.41], [7.68, 9.44, 7.01], [4.8, 4.37, 1.34], [12.0, 12.61, 13.94], [9.27, 5.37, 8.78], [14.28, 1.96, 7.36], [8.88, 5.65, 2.67], [11.55, 2.06, 10.5], [12.92, 4.33, 7.21], [14.3, 0.11, 0.41], [6.59, 3.73, 5.65], [4.72, 6.98, 7.31], [11.05, 7.53, 8.86], [5.54, 1.37, 9.58], [9.38, 9.97, 9.14], [8.45, 3.32, 14.56], [6.14, 0.09, 2.69], [8.05, 2.09, 7.79], [4.38, 2.15, 4.88], [8.97, 11.23, 4.86], [2.67, 14.55, 12.08], [10.06, 4.22, 11.16], [0.03, 0.9, 12.52], [9.49, 0.3, 9.74], [2.75, 4.73, 14.16], [7.64, 13.83, 5.73], [4.99, 4.34, 8.47], [0.11, 5.46, 2.98], [5.88, 5.02, 11.05], [8.29, 13.98, 13.56], [6.83, 5.57, 14.24], [10.02, 0.58, 0.85], [7.72, 3.14, 3.09], [1.17, 2.68, 9.64], [12.03, 11.82, 1.98], [12.22, 3.46, 0.32], [3.96, 14.1, 8.45]]}}, "density": {"method": "The volume that VASP's r²SCAN+rVV10 gave after the learned potential's quench.", "known_error": "It was about 4% under the measured density in 32 chalcogenide glasses and films.", "g_per_cm3": 4.18}, "thermal_conductivity": {"method": "Calculated by the harmonic theory of Allen and Feldman, in r²SCAN+rVV10 without spin, by our plane-wave PAW DFT code. That relaxed the cell's atoms again at its volume, to 0.003 eV/Å, and found its force constants by perturbation theory, at 300 eV and Γ. They were interpolated to 4×4×4 wavevectors. The long-ranged forces of the Born charges are left out in this cell, where the filled and empty levels at that k-point, which may be a defect's, lie within 0.5 eV, and the levels there are smeared by 0.05 eV. A mode's diffusivity sums its couplings to the others by the heat flux, and we gave that sum's delta function a Gaussian's standard deviation of 0.44 meV, which is four spacings of the lower half of the modes. The modes have Bose–Einstein statistics, and the structure is frozen at every temperature. Anharmonicity, the long free paths of sound waves, any electrons' heat and a film's interfaces are left out.", "known_error": "It usually reads low, and it failed its check on changes. For about 35 chalcogenide glasses and films at room temperature, it gave a median of about 0.75 of the measured value, and 0.6 to 1.15 for eight in ten. Most bulk selenides read about 0.7, as did Ge₂Sb₂Te₅, the best-measured film, while one laboratory's films and two Te-rich glasses mostly read high. It followed the changes among bulk Ge–Ga–Se glasses, but among like tellurides it did worse than assuming none. Other temperatures are unchecked, and many such glasses soften or crystallise below 600 K.", "cautions": ["Some of these results are doubtful; see the notes after them."], "at_300_k_w_per_m_k": 0.129, "along_x_y_and_z_at_300_k_w_per_m_k": [0.108, 0.124, 0.157], "by_temperature_w_per_m_k": {"100 K": 0.116, "150 K": 0.123, "200 K": 0.126, "250 K": 0.128, "300 K": 0.129, "400 K": 0.131, "500 K": 0.131, "600 K": 0.132}, "notes_on_the_results": {"cautions": ["In this cell, some interpolated modes away from Γ are imaginary, and are left out."]}}, "notes_on_the_results": {"caution": ["Some or all of this glass's cells have partly unmixed, into domains about as wide as a cell. So the values can depend on the cell's size, and needn't be a uniform glass's. "], "remarks": ["One melt gave no relaxation. The relaxation stalled."]}, "run_times": ["r²SCAN+rVV10 relaxation, perturbation theory and Allen–Feldman sums in our DFT code (100 atoms): 700 s on 16 vCPUs (AMD EPYC)."]}